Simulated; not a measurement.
{"material": "amorphous SiO₂/largely crystalline HfO₂ with an oxide layer of Tl", "family": "dipole layers between amorphous silica and largely crystalline hafnia", "design": {"dopant": "Tl", "codopant": null, "share": 50}, "added_cations_1e14_per_cm2": {"Tl": 7.26}, "method": "Learned potentials made this structure. NEP89 quenched the two films, and PET-MAD relaxed them, and then, with every mass set to 25 u, melted the middle of the stack at 5000 K, held it at 3200 K for 4.5 ps, cooled it to 1400 K in 9 ps and then to 100 K, and relaxed it. r²SCAN at 500 eV (PAW, Γ point, dipole correction) then relaxed it for up to 12 steps, towards 0.12 eV/Å. Atoms tagged 0 stayed where the potentials put them, and those tagged 2 moved as one body. The undoped stacks' and crystalline oxides' values were calculated beforehand in the DFT code, with the same PAW files. A threshold shift is the vacuum step of a blank, which is the same stack with a layer of HfO₂, less this stack's.", "check_against_measurements": "This method missed its check: for six elements, differences between mean shifts were 0.32 V off, where 0.25 was allowed and predicting no change gives 0.44. That supports a large change's direction, and not its size. The other quantities are unchecked. No measured shift was compared for Tl.", "limits": "There is no silicon channel, gate metal or fixed charge, and the layer was put at the interface by hand. The potentials have no explicit long-range electrostatics. PET-MAD's energies favour large dipoles more than r²SCAN's do, so it probably exaggerates differences between layers. The slab's free faces can set its gap. The melt's height is fixed by an assumed volume for each oxide, which the added thickness mostly repeats.", "note": "This is one small glass. Its step scatters from glass to glass by 0.6 to 1.2 V, depending on the layer, so only the mean of many is a prediction. A state's shares are as the DFT code divides it among the atoms, and another division would give other shares.", "zero_of_the_shifts": "The blank only adds HfO₂ to HfO₂, which should shift nothing, yet its vacuum step lies 0.26 ± 0.05 V from that of the stack with no layer, for an unknown cause. So the zero of these shifts is unsure by about that much, and those from the blank were mostly more negative than the measured ones.", "threshold_shift_of_all_cells_V": {"mean": -1.111, "standard_error": 0.082, "cells": 122, "mean_from_the_stack_with_no_layer": -0.859}, "r2SCAN": {"vacuum_step_hafnia_less_silica_eV": 0.333, "slab_gap_eV": 3.184, "highest_filled_state_shares": {"Si": 0.0, "O": 0.62, "Hf": 0.04, "Tl": 0.34}, "lowest_empty_state_shares": {"Si": 0.02, "O": 0.31, "Hf": 0.05, "Tl": 0.62}, "threshold_shift_V": -0.729, "largest_force_left_eV_per_angstrom": 0.336, "dopants": {"Tl": {"effective_coordination_number": 4.33, "oxygen_bond_angstrom": 2.67, "share_of_its_oxygens_on_Si": 0.5, "share_of_its_oxygens_on_Hf": 0.69}}, "Si_O_Si_bridges": 44, "oxygens_on_one_Si": 9, "O_O_bonds": 0}, "structure_from_the_learned_potentials": {"cell_angstrom": [10.5, 10.5, 30.0], "elements": "Si O O Si Si Si Si O O Si Si O Si O O O O O O Si O O Si O O O O Si O Si O Si O O O O O O Si O O O Si O Si O Si Si O Si O Si Si O O Si O O O O O O O Si O Si O O O O O O O O O O Hf O O O O O O Hf Hf O Hf Hf Hf Hf O Hf O O Hf Hf Hf O O O O O O Hf Hf O O O O O O O Hf O O Hf O O O O O Hf O Hf O O O O O O O Hf O Hf O Hf Hf O O O Hf O Hf Hf Tl O Tl Tl O Tl Tl O Tl Tl Tl O", "tags": "111001111100101010001101100110101000101010111000011100101001101101110101111211211211111112111211211121221121112122111221211122121221121121112211111111111111", "positions_angstrom": [[9.452, 10.058, 13.696], [3.473, 5.202, 10.402], [5.673, 7.729, 14.773], [3.596, 3.694, 6.544], [5.059, 10.08, 8.363], [6.828, 4.521, 11.841], [0.271, 2.192, 13.857], [9.339, 10.315, 12.084], [9.755, 5.582, 14.45], [2.92, 5.724, 11.917], [6.963, 6.134, 8.131], [6.933, 4.547, 8.421], [9.294, 9.312, 10.805], [4.485, 0.013, 5.153], [5.496, 3.54, 11.968], [4.47, 0.942, 7.667], [9.616, 1.1, 14.3], [0.477, 1.61, 7.81], [4.698, 9.013, 7.216], [1.615, 8.083, 7.002], [10.086, 3.363, 12.954], [10.307, 5.974, 9.273], [4.222, 6.594, 6.496], [9.605, 5.693, 11.762], [7.754, 3.798, 10.693], [10.227, 4.294, 7.153], [6.672, 10.283, 8.53], [4.327, 7.981, 13.93], [4.914, 0.885, 11.735], [5.058, 1.201, 6.15], [7.739, 4.458, 13.182], [3.952, 9.093, 5.752], [9.752, 10.31, 9.576], [4.401, 7.62, 5.216], [2.312, 8.982, 5.793], [0.42, 6.954, 6.93], [3.781, 6.802, 12.874], [8.428, 6.353, 7.428], [3.08, 3.918, 9.455], [5.656, 6.439, 7.239], [10.36, 8.121, 10.794], [4.059, 3.789, 8.091], [4.316, 9.792, 11.406], [3.398, 2.647, 10.442], [7.156, 3.227, 9.29], [4.502, 2.638, 5.699], [7.608, 0.792, 7.631], [0.862, 3.185, 7.628], [8.03, 2.126, 8.502], [6.602, 7.576, 10.873], [0.374, 9.273, 13.865], [0.093, 6.531, 10.777], [9.959, 5.845, 7.669], [2.048, 3.235, 6.527], [7.879, 8.566, 11.01], [10.395, 0.1, 8.064], [6.737, 7.141, 9.336], [1.39, 3.783, 9.054], [3.802, 5.15, 5.895], [4.309, 9.906, 9.733], [4.322, 9.492, 13.235], [8.996, 0.065, 7.202], [2.565, 4.486, 12.867], [4.904, 2.303, 10.982], [0.916, 9.347, 7.803], [9.353, 4.827, 13.11], [5.839, 2.389, 9.68], [5.346, 8.441, 11.345], [6.688, 1.162, 6.315], [1.569, 6.457, 11.407], [2.917, 7.122, 7.411], [6.526, 6.101, 11.622], [3.865, 7.296, 21.48], [9.816, 6.009, 17.701], [9.661, 9.748, 19.76], [6.802, 0.097, 24.847], [8.05, 3.674, 19.475], [5.257, 9.924, 16.524], [8.732, 5.874, 23.207], [6.407, 3.538, 20.444], [3.037, 8.396, 14.954], [9.996, 3.833, 22.465], [4.844, 7.784, 19.115], [8.576, 0.71, 18.505], [0.693, 4.547, 18.536], [0.056, 0.386, 17.653], [1.262, 1.935, 16.889], [5.595, 6.136, 20.248], [0.22, 2.203, 21.474], [5.33, 5.674, 23.716], [9.275, 7.367, 21.009], [5.595, 2.263, 21.95], [2.616, 0.707, 17.947], [3.642, 9.265, 23.675], [3.341, 9.758, 16.603], [10.383, 5.742, 21.922], [7.668, 7.452, 22.501], [10.251, 3.022, 17.696], [4.033, 2.303, 20.702], [8.236, 9.273, 14.378], [6.714, 4.675, 24.69], [7.635, 2.54, 17.956], [0.434, 7.375, 22.971], [5.562, 9.716, 23.656], [2.878, 7.32, 19.599], [6.83, 7.942, 20.701], [7.476, 2.54, 22.757], [3.884, 5.188, 19.975], [6.74, 0.187, 19.201], [2.44, 8.68, 18.048], [2.054, 2.337, 22.591], [1.294, 8.295, 20.359], [2.806, 0.409, 22.419], [6.128, 7.744, 23.827], [6.401, 5.831, 22.023], [5.642, 9.492, 20.221], [1.295, 3.589, 20.256], [6.447, 0.129, 22.039], [4.688, 3.961, 22.693], [7.949, 0.117, 16.691], [3.576, 6.405, 24.219], [2.963, 3.875, 21.465], [2.261, 3.532, 17.51], [8.692, 6.953, 18.998], [8.611, 9.131, 23.118], [9.955, 0.665, 22.562], [7.817, 7.926, 17.42], [8.967, 2.261, 24.796], [1.973, 6.079, 18.387], [1.903, 5.5, 22.184], [4.522, 1.151, 23.243], [6.973, 9.011, 15.98], [9.61, 5.082, 20.002], [8.244, 0.79, 23.677], [2.375, 0.509, 15.367], [10.281, 9.152, 21.822], [8.368, 3.916, 23.892], [9.144, 2.095, 20.125], [1.384, 0.667, 20.688], [3.892, 10.071, 20.874], [2.526, 7.532, 22.974], [1.521, 9.464, 22.723], [1.198, 10.029, 19.104], [2.181, 10.036, 13.498], [7.794, 5.413, 15.967], [7.173, 5.659, 19.019], [1.59, 5.423, 14.967], [0.085, 8.01, 16.214], [0.948, 2.891, 15.118], [7.143, 2.055, 15.549], [3.776, 2.854, 14.111], [2.665, 9.806, 11.588], [4.757, 2.26, 18.393], [3.984, 5.2, 17.111], [0.306, 2.03, 10.773], [1.397, 1.378, 13.016]]}, "structure_after_r2SCAN": {"cell_angstrom": [10.5, 10.5, 30.0], "elements": "Si O O Si Si Si Si O O Si Si O Si O O O O O O Si O O Si O O O O Si O Si O Si O O O O O O Si O O O Si O Si O Si Si O Si O Si Si O O Si O O O O O O O Si O Si O O O O O O O O O O Hf O O O O O O Hf Hf O Hf Hf Hf Hf O Hf O O Hf Hf Hf O O O O O O Hf Hf O O O O O O O Hf O O Hf O O O O O Hf O Hf O O O O O O O Hf O Hf O Hf Hf O O O Hf O Hf Hf Tl O Tl Tl O Tl Tl O Tl Tl Tl O", "tags": "111001111100101010001101100110101000101010111000011100101001101101110101111211211211111112111211211121221121112122111221211122121221121121112211111111111111", "positions_angstrom": [[9.509, 9.863, 13.692], [3.5, 5.177, 10.382], [5.753, 7.457, 14.654], [3.596, 3.694, 6.544], [5.059, 10.08, 8.363], [6.934, 4.489, 11.894], [0.279, 2.014, 13.875], [9.441, 10.197, 12.093], [10.009, 5.435, 14.419], [2.937, 5.653, 11.897], [6.963, 6.134, 8.131], [6.933, 4.547, 8.421], [9.319, 9.251, 10.79], [4.485, 0.013, 5.153], [5.586, 3.508, 12.008], [4.47, 0.942, 7.667], [9.626, 0.903, 14.308], [0.477, 1.61, 7.81], [4.698, 9.013, 7.216], [1.615, 8.083, 7.002], [10.173, 3.194, 12.946], [10.304, 5.944, 9.266], [4.222, 6.594, 6.496], [9.679, 5.584, 11.767], [7.801, 3.803, 10.687], [10.227, 4.294, 7.153], [6.672, 10.283, 8.53], [4.409, 7.839, 13.88], [4.942, 0.867, 11.751], [5.058, 1.201, 6.15], [7.864, 4.381, 13.216], [3.952, 9.093, 5.752], [9.716, 10.248, 9.551], [4.401, 7.62, 5.216], [2.312, 8.982, 5.793], [0.42, 6.954, 6.93], [3.815, 6.746, 12.792], [8.428, 6.353, 7.428], [3.078, 3.907, 9.449], [5.656, 6.439, 7.239], [10.378, 8.052, 10.772], [4.059, 3.789, 8.091], [4.391, 9.749, 11.435], [3.476, 2.656, 10.452], [7.186, 3.235, 9.299], [4.502, 2.638, 5.699], [7.608, 0.792, 7.631], [0.862, 3.185, 7.628], [8.03, 2.126, 8.502], [6.65, 7.52, 10.898], [0.46, 9.124, 13.895], [0.116, 6.459, 10.777], [9.959, 5.845, 7.669], [2.048, 3.235, 6.527], [7.903, 8.526, 11.027], [10.395, 0.1, 8.064], [6.744, 7.106, 9.356], [1.39, 3.783, 9.054], [3.802, 5.15, 5.895], [4.317, 9.918, 9.75], [4.428, 9.385, 13.25], [8.996, 0.065, 7.202], [2.63, 4.418, 12.863], [4.979, 2.304, 11.013], [0.916, 9.347, 7.803], [9.492, 4.68, 13.106], [5.884, 2.376, 9.7], [5.383, 8.399, 11.3], [6.688, 1.162, 6.315], [1.596, 6.397, 11.387], [2.917, 7.122, 7.411], [6.609, 6.068, 11.673], [4.146, 6.495, 21.501], [10.379, 5.81, 18.089], [9.734, 8.799, 19.319], [7.219, -0.69, 24.966], [8.554, 3.037, 19.512], [5.432, 9.43, 16.614], [9.148, 5.086, 23.326], [6.98, 2.637, 20.55], [3.14, 8.22, 14.941], [10.413, 3.046, 22.584], [5.275, 7.174, 19.217], [8.721, 0.092, 18.473], [1.147, 4.165, 18.799], [0.184, 0.102, 17.693], [1.398, 1.64, 16.958], [5.972, 5.457, 20.289], [0.614, 1.457, 21.546], [5.746, 4.886, 23.835], [9.676, 6.645, 21.153], [6.025, 1.538, 22.076], [2.695, 0.297, 18.011], [4.059, 8.478, 23.794], [3.513, 9.471, 16.656], [10.789, 4.949, 22.056], [8.085, 6.664, 22.62], [10.47, 2.873, 17.85], [4.432, 1.384, 20.88], [8.321, 8.976, 14.307], [7.131, 3.888, 24.81], [7.978, 1.928, 17.978], [0.851, 6.587, 23.09], [5.979, 8.929, 23.775], [3.268, 7.144, 19.748], [7.259, 7.298, 20.817], [7.892, 1.753, 22.876], [4.564, 4.105, 20.102], [6.912, -0.427, 19.257], [2.684, 8.266, 18.04], [2.47, 1.55, 22.71], [1.474, 7.791, 20.35], [3.223, -0.379, 22.538], [6.544, 6.957, 23.946], [6.728, 5.127, 22.087], [6.037, 8.831, 20.39], [1.761, 2.818, 20.321], [6.864, -0.658, 22.158], [5.104, 3.173, 22.812], [8.098, -0.458, 16.687], [3.992, 5.618, 24.338], [3.392, 3.118, 21.538], [2.521, 3.146, 17.538], [8.991, 6.734, 19.096], [9.027, 8.344, 23.237], [10.371, -0.122, 22.681], [7.99, 7.308, 17.303], [9.383, 1.474, 24.915], [2.628, 5.551, 18.851], [2.319, 4.712, 22.303], [4.939, 0.364, 23.362], [7.109, 8.475, 15.937], [10.109, 4.292, 20.216], [8.661, 0.002, 23.796], [2.564, 0.321, 15.442], [10.724, 8.364, 22.004], [8.785, 3.129, 24.011], [9.566, 1.338, 20.135], [1.608, -0.142, 20.732], [4.132, 9.129, 20.894], [2.942, 6.745, 23.093], [1.937, 8.676, 22.842], [1.296, 9.487, 19.024], [2.278, 9.87, 13.637], [8.653, 4.461, 16.366], [7.653, 5.066, 19.206], [1.805, 5.155, 15.086], [0.037, 7.679, 16.107], [0.907, 2.631, 15.22], [7.097, 1.488, 15.669], [3.862, 2.746, 14.122], [2.738, 9.747, 11.659], [5.101, 1.755, 18.625], [4.368, 4.696, 17.304], [1.415, 1.093, 10.649], [1.47, 1.194, 13.124]]}, "run_times": ["melt and quench of 2 cells with the learned potential PET-MAD, 64 runs (156 atoms): 1,839 to 5,260 s each on 4 vCPUs (AMD EPYC, Intel Xeon).", "r²SCAN relaxation, 122 runs (156 atoms): 89 to 1,435 s each on 16 vCPUs (AMD EPYC, Intel Xeon).", "HSE06 single point, 4 runs (156 atoms): 441 to 870 s each on 16 vCPUs (AMD EPYC, Intel Xeon)."]}